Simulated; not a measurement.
{"formula": "AlSb", "space_group": "F-43m", "property": "point defect", "of": {"defect": "N on Sb's site"}, "method": {"name": "HSE06 supercell at one k-point, with the atoms relaxed from where r²SCAN+rVV10 left them after a search in PBEsol, and corrected for its size, with r²SCAN+rVV10's changes of energy in a larger supercell of 128 atoms", "program": "VASP 6.6.1, with our DFT code for the band gap and the permittivities, and pydefect 0.10.1 for the correction", "known_error": "This sort of defect wasn't checked systematically, but donors' levels deeper than 0.1 eV were 0.3 eV from measured ones on average, and anion vacancies' 0.5 eV; those tests had no larger supercell and no relaxation in the hybrid."}, "notes": ["Charges from +2 to −4 were calculated, in a supercell of 54 atoms whose images lie 13.1 Å apart. There, at one mean-value k-point, away from Γ, VASP relaxed 20 defect structures with PBEsol, and then, with r²SCAN+rVV10, the best at each charge that the defect held. A relaxation stops, often at its first step in the second functional, once it is predicted to gain under 4 meV more in the first or 8 meV in the second, and that gain is counted. One that runs out of steps may have up to 50 meV left. The size correction (after Kumagai and Oba) uses a static permittivity of 11.4.", "An electron that might trap itself beside it wasn't sought. Only the nearest neighbours are listed, so longer bonds may be left out.", "The remaining notes are on the crystal's structure and ground state.", "The gap in r²SCAN+rVV10 is typically 20 to 30% too narrow, by our tests.", "With spin–orbit coupling a gap in r²SCAN+rVV10 is usually too narrow, so it needn't be nearer the real one than the gap without."], "caution": "Some of these results are doubtful; see the notes after them.", "values": {"host_band_gap_eV": 1.76, "stable_charges": [0, -1, -2], "transition_levels": [{"charges": "0/-1", "above_valence_band_eV": 1.37, "below_conduction_band_eV": 0.39}, {"charges": "-1/-2", "above_valence_band_eV": 1.7, "below_conduction_band_eV": 0.06}], "capture_of_a_carrier": {"charge_before": -1, "captures": "hole", "zero_phonon_line_eV": 1.37, "relaxation_energy_eV": 0.07, "mean_phonon_energy_meV": null, "huang_rhys_factor": null, "classical_barrier_to_nonradiative_capture_eV": null, "emission_peak_if_radiative_eV": 1.3, "emission_width_at_300_K_eV": 0.15}}, "structure": {"cell": {"a": 6.158}, "sites": [["Al", "4a", 0, 0, 0], ["Sb", "4c", 0.25, 0.25, 0.25]], "relaxed_in": "r²SCAN+rVV10", "starting_structure": "a measured one from the Crystallography Open Database"}, "ground_state": {"method": "r²SCAN+rVV10", "program": "our DFT code", "energy_above_hull_meV_per_atom": 0, "magnetic_order": "none"}, "notes_on_the_results": {"notes": ["VASP then relaxed the perfect cell and five of the defect's structures in HSE06, on the same lattice but without dispersion forces. The perfect cell's atoms hardly moved. The valence-band top is the perfect cell's highest level, moved by r²SCAN's step from its k-point to the true top, and the gap of 1.8 eV is HSE06's by our DFT code. These values leave out spin–orbit coupling, which narrows the ground state's gap by 0.21 eV.", "With r²SCAN+rVV10, VASP also relaxed the states that are stable or nearly so in a larger supercell, of 128 atoms whose images lie 17.4 Å apart, and corrected them likewise. That changed their energies by −0.41 eV at 0, −0.25 eV at −1 and −0.09 eV at −2. HSE06 wasn't run in that cell, and its energies at those charges are given the same changes. A still larger cell might move a level by up to as much again, either way.", "As the Fermi level rises through the gap, the defect's charge goes from 0 to −1, then −2. (0/−1) lies 1.37 eV above the valence-band top and 0.39 eV below the conduction-band bottom. (−1/−2) lies 1.70 eV above the valence-band top and 0.06 eV below the conduction-band bottom. No positive state was found to be stable in the gap.", "Counting from the valence-band top, the study from r²SCAN+rVV10's energies, in the same gap, has (0/−1) at 1.24 eV; (−1/−2) at 1.58 eV.", "At a charge of 0, it has 4 Al at 2.07 Å, where Sb had 4 Al at 2.67 Å. At a charge of −1, with one unpaired electron and 39% of the atoms' spin on one N and two Al, it has 4 Al at 2.05 Å, where Sb had 4 Al at 2.67 Å. At a charge of −2, it has 4 Al at 2.01 Å, where Sb had 4 Al at 2.67 Å, and 4 Al atoms have moved 0.6 to 0.7 Å towards the defect's site.", "The defect's own relaxation in HSE06 gained 0.01 eV at 0, 0.01 eV at −1, 0.02 eV at −2, 0.01 eV at −3 and 0.01 eV at −4.", "At a charge of −1 the defect can capture a hole from the valence-band top, which frees 1.37 eV. The atoms then move, by 1.1 amu^½ Å in mass-weighted distance, and give 0.07 eV to phonons, so the emission peaks at 1.30 eV. They relax too little within the cell for the phonons' energy to be told from noise, but by a classical estimate the band is 0.15 eV wide at half its height at 300 K. As it came, that energy is 37 meV, for a Huang–Rhys factor of 2.0, which is only for information. The two states' parabolas cross 5.7 eV up, which is the classical barrier to capture without light. Any error in HSE06's gap passes into these energies. With so little relaxation the barrier can't be told from noise either. In our one test, HSE06 put the emission of C in GaN 0.6 eV too low.", "That near the conduction-band bottom, and at so high a charge, (−1/−2) may not lie in the gap at all, given the error of the correction for the cell's size."]}, "run_times": {"this_property": ["Our DFT code, r²SCAN single point, 2 runs (2 atoms): 2 s (6×6×6 k-mesh) and 2 s (9×9×9 k-mesh) on 4 vCPUs (AMD EPYC).", "Our DFT code, r²SCAN single point with band energies, 3 runs (2 atoms): from 2 s (6×6×6 k-mesh, bands at 46 k-points) to 3 s (6×6×6 k-mesh, bands at 19 k-points) on 4 vCPUs (AMD EPYC), summing to 7 s.", "Our DFT code, HSE06 single point with band energies (2 atoms, 6×6×6 k-mesh, bands at 3 k-points): 6 s on 16 vCPUs (AMD EPYC).", "Our DFT code, r²SCAN DFPT Γ-point phonons, permittivity and Born charges with their ground state (2 atoms, 6×6×6 k-mesh, 11×11×11 k-mesh for the density and further k-points of its own for the field's response): 11 s on 4 vCPUs (AMD EPYC).", "pydefect, finite-size charge corrections, 30 runs: 1 to 3 s each on 4 vCPUs, summing to 61 s.", "Its runs, timed or not, include those on the perfect crystal, and the semilocal search for the defect's structures."]}}